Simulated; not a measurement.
{"formula": "BAs", "space_group": "F-43m", "property": "Raman spectrum", "method": {"name": "harmonic modes at Γ, from force constants, Born charges and Raman tensors by perturbation theory in r²SCAN, with Placzek's formula for a powder's areas at 532 nm and 300 K, off resonance", "program": "The DFT code, with our own scripts for the modes, their symmetries and their areas", "known_error": "In our tests on 40 insulators, half of 110 measured Raman lines were met within 1.4%, and nine in ten within 7%; the line of largest area was the one that is measured strongest in 8 of 10 crystals (whose spectra we took from memory), and no efficiency was set against a measured one."}, "notes": ["Polar modes are given at their transverse frequencies, with only the Raman area that is scattered near those. Their longitudinal and oblique waves scatter at other frequencies, and are left out of the lines, the total and the shares.", "The remaining notes are on the crystal's structure and ground state.", "The gap in r²SCAN is typically 20 to 30% too narrow, by our tests."], "structure": {"cell": {"a": 4.784}, "sites": [["B", "4a", 0, 0, 0], ["As", "4c", 0.25, 0.25, 0.25]], "relaxed_in": "r²SCAN", "starting_structure": "a measured one from the Crystallography Open Database"}, "values": {"lines_allowed_by_symmetry": 1, "strongest_line_cm-1": 698, "strongest_line_percent_of_area": 100, "strongest_line_efficiency_1e-9_per_cm_per_sr": 4500, "total_efficiency_1e-9_per_cm_per_sr": 4500, "lines": [{"frequency_cm-1": 698, "symmetry": "T2", "area_percent_of_strongest": 100, "kinetic_energy_and_motion": "B 87%"}], "optical_modes_by_where_symmetry_allows_them": {"Raman and infrared": "T2"}, "mean_electronic_permittivity": 9.32}, "measured": ["The measured highest Raman-active phonon that isn't an LO mode is 698 cm⁻¹, with boron enriched in boron-11, at 294 K, by Raman spectroscopy, on a single crystal (Sun et al., arXiv:1910.02152, 2019).", "A measured frequency includes anharmonicity, which a harmonic one leaves out, and a mode that the measurement doesn't see can lie higher."], "ground_state": {"method": "r²SCAN", "program": "dft", "energy_above_hull_meV_per_atom": 19, "magnetic_order": "none"}, "notes_on_the_results": {"notes": ["This crystal's measured lines, matched by symmetry and order, are from Kim et al. (PMC12225002).", "A separate calculation of its harmonic spectrum, by frozen waves, found no imaginary mode at its own wavevectors."]}, "run_times": {"this_property": ["r²SCAN DFPT Γ-point phonons, permittivity and Born charges with their ground state (2 atoms, 7×7×7 k-mesh, 8×8×8 k-mesh for the field's response in a reduced basis): 17 s on 4 vCPUs (Intel Xeon).", "r²SCAN DFPT Raman tensors and χ⁽²⁾ with their ground state (2 atoms, 5×5×5 k-mesh, 10×10×10 k-mesh for the field's response in a reduced basis): 57 s on 16 vCPUs (Intel Xeon).", "Together these used 16 vCPU-minutes."]}}